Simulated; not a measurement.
{"formula": "C12H18MoN6O3", "space_group": "R-3", "property": "spin–orbit splittings at the band edges", "method": {"name": "r²SCAN with spin–orbit coupling", "program": "dft", "known_error": "In our tests on 11 semiconductors with no atom heavier than tellurium, r²SCAN's split-off energies were typically 5% under the measured ones (in Carrier and Wei, arXiv:cond-mat/0403409), while its gaps are usually too narrow, and its spin splittings have had only one test against measurement (Sakano et al., arXiv:1205.3005)."}, "notes": ["The bands, and so the gap, were made self-consistent with spin–orbit coupling, with no atom moved.", "The crystal has an inversion, which with time reversal keeps every level twofold, so no band's spins are split.", "Coordinates of k are in the reciprocal axes of the conventional cell.", "The remaining notes are on the crystal's structure and ground state.", "In a crystal of molecules, the gap in r²SCAN+rVV10 was typically 35 to 45% narrower than by G₀W₀ in our tests."], "structure": {"cell": {"a": 11.027, "c": 19.98}, "sites": [["Mo", "6c", 0, 0, 0.2162], ["C", "18f", 0.0103, 0.4795, 0.7162], ["C", "18f", 0.0463, 0.7697, 0.1357], ["C", "18f", 0.0373, 0.2039, 0.0806], ["C", "18f", 0.0576, 0.8254, 0.4037], ["O", "18f", 0.0832, 0.9154, 0.7494], ["N", "18f", 0.0341, 0.4429, 0.2483], ["N", "18f", 0.0793, 0.9031, 0.1346], ["H", "18f", -0.0074, 0.525, 0.0738], ["H", "18f", 0.0226, 0.3073, 0.8286], ["H", "18f", 0.0451, 0.5768, 0.3282], ["H", "18f", 0.071, 0.8614, 0.9323], ["H", "18f", 0.0518, 0.8601, 0.3533], ["H", "18f", 0.0778, 0.9088, 0.4393]], "relaxed_in": "r²SCAN+rVV10", "starting_structure": "a measured one from the Crystallography Open Database"}, "values": {"r²SCAN_gap_without_the_coupling_eV": 4.06, "r²SCAN_gap_with_the_coupling_eV": 4.05, "valence_top_at": "zone-boundary point k = (0.5, 0, 0.5)", "conduction_bottom_at": "zone-boundary point k = (0, 0, 1.5)", "valence_spin_splitting_meV": 0, "valence_spin_splitting_coefficient_α_eV_Å": 0, "conduction_spin_splitting_meV": 0, "conduction_spin_splitting_coefficient_α_eV_Å": 0}, "ground_state": {"method": "r²SCAN+rVV10", "program": "dft", "energy_above_hull_meV_per_atom": 179, "magnetic_order": "none"}, "notes_on_the_results": {"notes": ["Without the coupling, neither edge is a threefold level that lies clear of the other bands, so no split-off energy is given.", "The remaining notes are on the crystal's structure and ground state.", "Its volume ends 7% smaller than in the measured structure from which it began. The calculation leaves out thermal and zero-point expansion."]}, "run_times": {"this_property": ["r²SCAN single point, 2 runs (80 atoms): 8 s (4×4×4 k-mesh) and 12 s (3×3×3 k-mesh) on 16 vCPUs.", "r²SCAN single point with band energies, 3 runs (80 atoms, 3×3×3 k-mesh): from 11 s (bands at 30 k-points) to 30 s (bands at 48 k-points) on 16 vCPUs, summing to 65 s.", "r²SCAN+SOC single point with band energies (80 atoms, 3×3×3 k-mesh, with a search for the band edges over many further k-points): 31 s on 16 vCPUs (Intel Xeon).", "Together these used 31 vCPU-minutes."]}}